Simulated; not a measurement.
{"formula": "Ni2PdGa3", "space_group": "P4/mmm", "property": "optical response and colour of a metal", "method": {"name": "r²SCAN", "program": "dft", "known_error": "In our tests on 21 metals, its reflectance near 633 nm missed the measured one by 4 percentage points in the median, but by 19 to 28 in copper, TiN and AuAl₂, and in an earlier test by 38 in VN."}, "notes": ["The spectrum is that of independent particles, without local fields or spin–orbit coupling. The free electrons' damping isn't calculated, but taken as 0.1 eV. The transitions between bands are smeared by 0.1 eV, and their lifetimes, which would smooth peaks and dips, are left out.", "A reflectance is a flat surface's at normal incidence, and the colour is that of its mirror reflection in daylight. They and ε are means over polarisations. The film is free-standing and has that mean ε, and the sunlight is AM1.5G. The sphere is far smaller than the wavelength, and a value for a range is a mean over photon energy. The dip is the lowest clear local minimum from 390 to 750 nm, and its place is only rough.", "The lowest plasmon is taken as the first energy at which ε₁ rises through zero with an ε₂ under 2, or under 5 if that zero is sharp. The strongest peak of energy loss can lie far higher. Over 8 eV ε₁ often grazes zero, so the plasmon can be many eV wide, and another zero could have counted. Its energy hasn't been tested against measurement."], "values": {"unscreened_plasma_energy_of_free_electrons_eV": 6.93, "least_unscreened_plasma_energy_over_polarisations_eV": 6.6, "polarisation_of_plasmon_and_onset": "none, as they are those of the mean ε", "lowest_plasmon_eV": 17.43, "interband_onset_eV": null, "reflectance_percent": {"450 nm": 44, "550 nm": 44, "633 nm": 39, "650 nm": 39}, "permittivity_at_633_nm": {"ε1": 1.3, "ε2": 9.4}, "dip_in_reflectance": {"wavelength_nm": 650, "reflectance_percent": 38}, "interband_ε2": {"0.5 eV": 36, "0.75 eV": 9.6, "1 eV": 3.8, "1.25 eV": 3.5, "1.5 eV": 5.1, "2 eV": 9.4, "3 eV": 8.5, "5 eV": 11}, "colour_CIELAB": {"L*": 72, "a*": -5, "b*": 0, "C*": 5}, "sunlight_absorbed_by_an_opaque_piece_percent": 37, "daylight_through_a_10_nm_film_percent": 36, "width_of_hyperbolic_range_eV": 0.0, "absorption_of_a_small_sphere_in_water_um2_per_um3": {"400 to 700 nm": 22, "700 to 1350 nm": 9.1}, "mean_interband_ε2_from_800_to_2500_nm": 8.8}, "structure": {"cell": {"a": 2.905, "c": 9.08}, "sites": [["Ni", "2g", 0, 0, 0.343], ["Pd", "1a", 0, 0, 0], ["Ga", "1d", 0.5, 0.5, 0.5], ["Ga", "2h", 0.5, 0.5, 0.1865]], "relaxed_in": "r²SCAN", "starting_structure": "a calculated one from the Alexandria database"}, "ground_state": {"method": "r²SCAN", "program": "dft", "energy_above_hull_meV_per_atom": 71, "magnetic_order": "none"}, "notes_on_the_results": {"notes": ["The free electrons' plasma energy is 6.93 eV (7.1 across c and 6.6 along c). The mean ε₁ first rises through zero at 1.88 eV, but with an ε₂ of 8.3 that is too damped to count as a plasmon. The lowest zero that is sharp, or has little loss, is the plasmon at 17.43 eV.", "Up to 8 eV, the mean ε₂ of the transitions between bands has local peaks of 13 at 2.4 eV and 13 at 5.9 eV. It is already over 1 at 0.3 eV, the lowest energy that is looked at, so no onset is given. A clear window, in which it stays under 1 just above the plasmon, is looked for only where the plasmon lies under 5 eV.", "Between 0.5 and 5 eV, a small sphere of it in water absorbs with its most prominent peak at 1.73 eV, where its cross-section for each volume is 26 μm² per μm³ and ε is −5.0 + 6.9i for the polarisation that absorbs most. By 5 eV that cross-section has risen further, to 35. The sphere's plasmon needs ε₁ near −3.5 and a small ε₂.", "From 2.85 eV to 3.17 eV, ε₁ is negative for one polarisation and positive for another, and that is the widest of several such stretches. But to count as hyperbolic it has to be larger in size than ε₂ in both, and no such range is 0.05 eV wide. Within that stretch it comes nearest at 2.99 eV, where ε is 0.79 + 8.0i across c and −0.95 + 10i along c."]}, "run_times": {"this_property": ["r²SCAN single point with independent-particle optics (6 atoms, 768 k-points, 192-point k-mesh for the optics, 88 bands, k·p interpolation between the k-points): 82 s on 4 vCPUs (Intel Xeon)."]}}